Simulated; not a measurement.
{"formula": "CdIn2Se4", "space_group": "I-4", "property": "large polarons", "method": {"name": "r²SCAN+rVV10, by Fröhlich's model and Feynman's solution of it, from the band masses, the Born charges and the vibrations at Γ, with the response to a field in r²SCAN", "program": "dft", "known_error": "In our tests on six simple semiconductors and halides, the electrons' coupling lay within 20% of the value that follows from measurements in five (listed by Devreese, arXiv:cond-mat/0004497) and was half of it in CuCl (whose measured phonon we took from memory), and holes, edges of d or f bands and compounds of Pb, Bi or Po weren't tested."}, "notes": ["Spin–orbit coupling is left out. Where an edge is made of the levels of In or Se, other than s levels, it can change that carrier's mass severalfold, and the other values change with the mass.", "Masses are in electron masses, at the polar phonons' energy from each band edge, and α is the Fröhlich coupling. The model leaves out short-range forces, which can trap a carrier whatever its α.", "The remaining notes are on the crystal's structure and ground state.", "The gap in r²SCAN+rVV10 is typically 20 to 30% too narrow, by our tests."], "caution": "Some of these results are doubtful; see the notes after them.", "values": {"electron_frohlich_coupling": 0.457, "electron_polaron_binding_meV": 11, "electron_polaron_mass_m_e": 0.16, "hole_frohlich_coupling": 0.957, "hole_polaron_binding_meV": 23, "hole_polaron_mass_m_e": 0.8, "mean_longitudinal_polar_phonon_meV": 24}, "structure": {"cell": {"a": 5.881, "c": 11.56}, "sites": [["Cd", "2a", 0, 0, 0], ["In", "2b", 0, 0, 0.5], ["In", "2c", 0, 0.5, 0.25], ["Se", "8g", 0.2245, 0.2673, 0.6377]], "relaxed_in": "r²SCAN+rVV10", "starting_structure": "a calculated one from the Materials Project"}, "ground_state": {"method": "r²SCAN+rVV10", "program": "dft", "energy_above_hull_meV_per_atom": 0, "magnetic_order": "none"}, "notes_on_the_results": {"notes": ["ε∞ is 6.71 and ε₀ is 10.1, and 1/ε∞ − 1/ε₀, as a mean over directions, is 0.0497. The longitudinal polar modes that screen most lie between 12 and 29 meV.", "Electrons, at Γ: the conductivity mass is 0.14, and α uses ⟨√m⟩² = 0.14. Summed over the polar modes, α is 0.46, and with a mean phonon of 24 meV the length √(ħ/2mω) is 33.6 Å. The polaron is bound by 10.9 meV, and its mass is 0.16.", "Holes, at Γ: the conductivity mass is 0.65, and α uses ⟨√m⟩² = 0.62, over 2 bands. Summed over the polar modes, α is 0.96, and with a mean phonon of 24 meV the length √(ħ/2mω) is 16.1 Å. The polaron is bound by 23.0 meV, and its mass is 0.80. With the band's anisotropy, the coupling adds to the polaron's mass, to first order, as α = 1.16 would in a round band. By direction and band, the masses run from about 0.12 to 4.3 or more, so one mass stands for them only roughly. The band is no ellipsoid, and by a rough estimate its warping could change the polaron's mass by a tenth to a fifth.", "Each band within 0.12 eV of an edge is calculated out to 0.4 Å⁻¹ from it, and interpolated smoothly between the calculated directions. The conductivity mass is from the carriers' mean squared speed in those bands, by Boltzmann's weights. Their kT is set to two fifths of the phonons' energy, so that a parabolic band's current would be carried at that energy.", "For the coupling and the range of masses, a band is taken as a parabola in each direction, which understates α and the polaron's mass where it flattens further out. Where it doesn't reach the phonons' energy, the parabola is fitted where it comes nearest to that, and is rough. In the coupling, a split-off band counts by its Boltzmann factor at 300 K, or is left out if it's over 0.04 eV away and flat in some direction. A polaron's mass is the conductivity mass times the factor that Feynman's whole solution gives for the ellipsoid that best fits its band.", "With so narrow a calculated gap, ε∞ and a light band's mass can be far off, and the polarons' values with them."]}, "run_times": {"this_property": ["r²SCAN+rVV10 finite-difference Γ-point phonons with their ground state (7 atoms, 128 k-points): 4.5 min on 4 vCPUs (Intel Xeon 6975P-C).", "r²SCAN DFPT permittivity and Born charges with their ground state (7 atoms, 128 k-points, 432-point k-mesh for the density and further k-points of its own for the field's response): 7.6 min on 4 vCPUs (AMD EPYC 7R43).", "r²SCAN+rVV10 single point with band energies (7 atoms, 4×4×4 k-mesh, bands at 49 k-points): 14 s on 4 vCPUs (Intel Xeon 6975P-C).", "r²SCAN+rVV10 single point with band energies (7 atoms, 4×4×4 k-mesh, bands at 169 k-points): 67 s on 4 vCPUs (Intel Xeon).", "Together these used 54 vCPU-minutes."]}}